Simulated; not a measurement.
{"series": "The resistance of grain boundaries in Hf (hcp): symmetric tilt about [1-100]", "what_changes": "the tilt angle, which is 0° on (0001). A member keeps its usual name, which may be another description of the same boundary.", "about": "These values are gathered from the members' own records, and the series may have further members that aren't given here. A pair of members is compared in the methods that have both. The methods disagree on it if two put it in opposite orders, each by more than any stated margin, and it's otherwise too close to tell if one is within that margin. Signs are counted likewise. A percentage is null where the mean size is within the margin. Agreement between methods doesn't show that they're right.", "quantities": [{"quantity": "the specific resistance at 300 K, in fΩ m²", "methods_and_checks": ["Landauer transmission from plane-wave DFT, in r²SCAN, PBEsol, LAK (the meta-GGA of Lebeda, Aschebrock and Kümmel) and PBEsol+SOC (with spin–orbit coupling), across one flat, ordered boundary that r²SCAN relaxed from potentials' proposals. The resistance leaves out the perfect crystals' ballistic one. This method missed its lab check. As a share of what measured polycrystals show for each boundary crossed, which is itself uncertain by up to twofold, the median resistance of clean coincidence boundaries was about 90% in Al, 20% in Cu and 20% in Ni. Against less certain measurements it was about 50% in Au and 80% in Mo. Aluminium's coherent twin resisted 9 times as much as in its one measurement, in each of two programs. Earlier studies by this method missed too, as real boundaries in bulk metals resisted more than the calculated ones."], "members": [{"member": "(11-27)[1-100] symmetric tilt boundary, at 49°", "note": "The bicrystal in which it was searched was distorted even in its grains' middles, so thicker grains may have another form.", "r²SCAN": 2.07, "PBEsol": 2.14, "LAK": 2.04, "PBEsol+SOC": 2.23}, {"member": "(11-26)[1-100] symmetric tilt boundary, at 56°", "note": "Few or none of the search's random starts led straight to this form, so a lower one may well exist.", "r²SCAN": 1.57, "PBEsol": 1.54, "LAK": 1.69, "PBEsol+SOC": 1.63}, {"member": "(11-25)[1-100] symmetric tilt boundary, at 65°", "note": "Few or none of the search's random starts led straight to this form, so a lower one may well exist. The bicrystal in which it was searched was distorted even in its grains' middles, so thicker grains may have another form.", "r²SCAN": 2.96, "PBEsol": 2.74, "LAK": 3.23, "PBEsol+SOC": 2.81}, {"member": "(11-24)[1-100] symmetric tilt boundary, at 77°", "note": "Its disturbed atoms lie in separate layers, or spread over more than 9 Å, so it may include a fault beside the named boundary, and its values are those of the whole. A lower candidate was set aside, since its grains had distorted to their middles or its relaxation hadn't ended. The bicrystal in which it was searched was distorted even in its grains' middles, so thicker grains may have another form. Most of that bicrystal's atoms fit neither grain, so this is a wide layer, whose form may depend on the cell.", "r²SCAN": 3.49, "PBEsol": 3.25, "LAK": 3.73, "PBEsol+SOC": 3.36}, {"member": "(11-23)[1-100] symmetric tilt boundary, at 93°", "r²SCAN": 3.8, "PBEsol": 3.43, "LAK": 4.04, "PBEsol+SOC": 3.49}, {"member": "(22-45)[1-100] symmetric tilt boundary, at 103°", "note": "The bicrystal in which it was searched was distorted even in its grains' middles, so thicker grains may have another form.", "r²SCAN": 3.28, "PBEsol": 2.99, "LAK": 3.63, "PBEsol+SOC": 3.02}, {"member": "(11-22)[1-100] symmetric tilt boundary, at 115°", "r²SCAN": 3.44, "PBEsol": 3.12, "LAK": 3.66, "PBEsol+SOC": 3.1}, {"member": "(22-43)[1-100] symmetric tilt boundary, at 129°", "r²SCAN": 2.67, "PBEsol": 2.39, "LAK": 2.93, "PBEsol+SOC": 2.34}, {"member": "(11-21)[1-100] symmetric tilt boundary, at 145°", "r²SCAN": 1.67, "PBEsol": 1.55, "LAK": 1.81, "PBEsol+SOC": 1.53}, {"member": "(22-41)[1-100] symmetric tilt boundary, at 162°", "note": "The bicrystal in which it was searched was distorted even in its grains' middles, so thicker grains may have another form.", "r²SCAN": 1.11, "PBEsol": 1.15, "LAK": 1.15, "PBEsol+SOC": 1.18}], "agreement": {"margin": 0.02, "all methods": {"on_each_member's_sign": {"agree": 10, "disagree": 0}, "on_each_pair's_order": {"agree": 44, "disagree": 1}}, "PBEsol against r²SCAN": {"on_each_member's_sign": {"agree": 10, "disagree": 0}, "on_each_pair's_order": {"agree": 44, "disagree": 0, "too_close_to_tell": 1}, "mean_difference": -0.176, "mean_absolute_difference_as_percent_of_the_mean_size": 7.6, "mean_absolute_difference_in_changes_between_members_as_percent_of_their_mean_size": 16.4}, "LAK against r²SCAN": {"on_each_member's_sign": {"agree": 10, "disagree": 0}, "on_each_pair's_order": {"agree": 45, "disagree": 0}, "mean_difference": 0.185, "mean_absolute_difference_as_percent_of_the_mean_size": 7.3, "mean_absolute_difference_in_changes_between_members_as_percent_of_their_mean_size": 12.0}, "PBEsol+SOC against r²SCAN": {"on_each_member's_sign": {"agree": 10, "disagree": 0}, "on_each_pair's_order": {"agree": 44, "disagree": 1}, "mean_difference": -0.137, "mean_absolute_difference_as_percent_of_the_mean_size": 7.5, "mean_absolute_difference_in_changes_between_members_as_percent_of_their_mean_size": 18.9}}}]}